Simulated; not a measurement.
{"formula": "TbPO4", "space_group": "I4_1/amd", "property": "point defect", "of": {"defect": "S on O's site"}, "method": {"name": "r²SCAN supercell at one k-point, searched from several starting structures in PBEsol, relaxed in VASP, given its energies by single points in our DFT code, corrected for its size, and set against HSE06's band edges", "program": "VASP 6.6.1 for the supercells' structures, with our DFT code for their energies, our DFT code for the band edges and the permittivity, and pydefect 0.10.1 for the correction", "known_error": "This sort of defect wasn't checked systematically, but donors' levels deeper than 0.1 eV were 0.4 eV from measured ones on average, and anion vacancies' 0.6 eV; formation energies were 0.5 eV off for Schottky and Frenkel pairs, nearly all in halides, and a like calculation of neutral oxygen vacancies was 0.8 eV off. All those tests but the oxygen vacancies' had VASP's energies for the supercells, and not our DFT code's. The cells weren't relaxed again in our DFT code, which would usually change the energies only slightly. A capture's relaxation and emission peak are more sensitive to that."}, "notes": ["Charges from +4 to −2 were calculated, in a supercell of 72 atoms whose images lie 9.8 Å apart. There, at one mean-value k-point, away from Γ, VASP relaxed 29 defect structures with PBEsol, and then, with r²SCAN, the best at each charge that the defect held. A relaxation stops, often at its first step in the second functional, once it is predicted to gain under 4 meV more in the first or 8 meV in the second, and that gain is counted. One that runs out of steps may have up to 50 meV left. The size correction (after Kumagai and Oba) uses a static permittivity of 8.1 to 9.1 by axis.", "Aligned by the mean electrostatic potential, HSE06's valence-band top lies 0.82 eV below r²SCAN's, and its conduction-band bottom 0.34 eV above r²SCAN's, whose gap is 6.72 eV with the supercell's settings. The 4f electrons of Tb are held in the core, so any band edge, level or trapping that they would bring is left out. Unless it is said below, a deep level stays put while those edges move, so its depth changes by that edge's shift.", "The competing phases have Tb only as trivalent, so a real phase with another valence could raise the defect's least cost.", "A real Tb ion may take a hole itself, and turn tetravalent, so a state or level that has holes on other atoms may not be real.", "The remaining notes are on the crystal's structure and ground state.", "Tb is calculated as trivalent, with its 4f electrons held in the core, so their moment and levels are left out. Its PAW file is pslibrary's, regenerated with an added f projector that was set by agreement with VASP.", "Tb's filled 4f level can really lie above the anions' bands, and narrow the gap greatly.", "The gap in r²SCAN is usually too narrow, unless a real 4f level lies inside it."], "caution": "The crystal's structure or ground state is in some doubt; see the notes after the results.", "values": {"host_band_gap_eV": 7.88, "stable_charges": [2, 0, -2], "further_charges_may_be_stable": true, "transition_levels": [{"charges": "+2/0", "above_valence_band_eV": 1.54, "below_conduction_band_eV": 6.33}, {"charges": "0/-2", "above_valence_band_eV": 6.22, "below_conduction_band_eV": 1.66}], "formation_energy_with_fermi_level_at_valence_band_top_eV": {"+4": null, "+3": -0.83, "+2": null, "+1": 0.39, "0": 1.92, "-1": 9.01, "-2": 14.35}, "formation_energy_with_fermi_level_in_mid_gap_eV": 1.92, "growth_for_these_energies": {"favours_the_defect": "most", "chemical_potentials_from_elements_at_0_K_eV": {"S": 0.0, "O": -3.12}, "in_equilibrium_with": ["solid TbPS₄ from the Materials Project"]}}, "structure": {"origin_choice": 2, "cell": {"a": 6.925, "c": 6.044}, "sites": [["Tb", "4a", 0, 0.75, 0.125], ["P", "4b", 0, 0.25, 0.375], ["O", "16h", 0, 0.0757, 0.2164]], "relaxed_in": "r²SCAN", "starting_structure": "a measured one from the Crystallography Open Database"}, "ground_state": {"method": "r²SCAN", "program": "our DFT code", "energy_above_hull_meV_per_atom": 0, "magnetic_order_without_4f_moments": "none"}, "notes_on_the_results": {"notes": ["The formation energies and levels are from single points in our DFT code with r²SCAN, at the same k-point, on the structures that VASP relaxed: the perfect cell's and the defect's at charges of +4, +3, +2, +1, 0, −1 and −2. The elements' energies are our DFT code's too, as the chemical potentials are. The structures, the spins, the orbitals that decide which states count and the relaxation that follows a capture are VASP's. So are r²SCAN's own gap and band edges above, and the energy by which the perfect crystal traps a carrier, which therefore compares only roughly with the energies here. Our DFT code holds the 4f electrons of Tb in the core too, with an f projector that was set by agreement with VASP.", "The level (+2/0) takes more than one electron at once, but there the charge +1 lies 0.02 eV higher, so near that a negative U isn't shown. The level (0/−2) takes more than one electron at once (negative U), and there the charge −1 lies 0.88 eV higher.", "At a charge of 0, it has 1 P at 1.96 Å and 2 Tb at 2.53 to 2.63 Å, where O had 1 P at 1.54 Å and 2 Tb at 2.32 to 2.39 Å, and lies 0.4 Å off the site. At a charge of +2, it has 1 O at 1.70 Å, where O had 1 P at 1.54 Å and 1 Tb at 2.32 Å (of which 1 Tb is now 2.78 Å away and 1 P is now 2.12 Å away), and lies 1.1 Å off the site. At a charge of −2, it has 2 Tb at 2.45 to 2.54 Å, 4 O at 2.80 to 2.98 Å and 1 P at 2.84 Å, where O had 1 P at 1.54 Å, 2 Tb at 2.32 to 2.39 Å and 4 O at 2.41 to 2.97 Å, and lies 0.3 Å off the site, and one P atom has moved 1.3 Å away from the defect's site.", "At a charge of +4 it or the atoms near it can rearrange, but the best such structure that was found didn't come out stable: it has 2 O at 1.62 Å, where O had 1 P at 1.54 Å and 1 Tb at 2.32 Å (of which 1 Tb is now 2.77 Å away and 1 P is now 2.31 Å away), and lies 1.3 Å off the site.", "O₂ is taken as no richer than at 1000 K and 1 bar, and all else is at 0 K. With the Fermi level near enough to the valence-band top, or less than 0.71 eV below the conduction-band bottom, its energy is below zero, so it would form until it had pushed the Fermi level back.", "The size correction reaches 4.3 eV, so the energy at a charge of +4 and +3 is less sure. An electron that might trap itself beside it wasn't sought. Only the nearest neighbours are listed, so longer bonds may be left out. HSE06 often makes so wide a gap too narrow, by a few tenths of an eV or, in the widest, by over 2 eV, so levels may lie further from one edge or both than is given, and one just inside the true gap may be missed. The edges' error also passes into the formation energies of charged states, and of those with a shallow or localised carrier.", "With two or more holes, this defect may have a lower structure than the search found, since the atoms around it can then bond or move in more ways than were tried. So the values that this is likeliest to change aren't given, and the others are for the structures that were found.", "The remaining notes are on the crystal's structure and ground state.", "Only estimates put some other structures of this formula higher, so one may still be lower. They rest partly on a stored DFT result in VASP's r²SCAN, shifted by a fit to the scale of our DFT code's r²SCAN, and partly on a structure that a learned potential relaxed, and DFT didn't."]}, "run_times": {"this_property": ["Our DFT code, r²SCAN single point (12 atoms, 4×4×4 k-mesh): 8 s on 4 vCPUs (Intel Xeon).", "Our DFT code, HSE06 single point with band energies (12 atoms, 32 k-points, bands at 2 k-points): 18 s on 16 vCPUs (Intel Xeon).", "Our DFT code, r²SCAN single point with band energies (12 atoms, 5×5×5 k-mesh, bands at 4 k-points): 9 s on 4 vCPUs (Intel Xeon).", "Our DFT code, r²SCAN DFPT Γ-point phonons, permittivity and Born charges with their ground state (12 atoms, 4×4×4 k-mesh): 43 s on 16 vCPUs (AMD EPYC).", "pydefect, finite-size charge corrections, 32 runs: 2 to 4 s each on 4 vCPUs, summing to 81 s.", "Our DFT code, r²SCAN single point, 8 runs (72 atoms, 1 k-point): from 15 s (charged cell) to 27 s (spin-polarised, charged cell) on 16 vCPUs (Intel Xeon), summing to 2.7 min.", "Its runs, timed or not, include those on the perfect crystal, and any on an element, but not those behind its hull of competing phases."]}}